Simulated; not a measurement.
{"formula": "Ti2Nb10InSn3", "space_group": "Pmmm", "property": "electric field gradients and quadrupole couplings", "method": {"name": "r²SCAN", "program": "dft", "known_error": "In our tests on 74 crystals, none a known magnet or with a U, 83 quadrupole couplings lay typically 10% from the measured ones, but small ones can be far off, and in four salts with nearly degenerate d orbitals Fe's Mössbauer splittings were mostly 1.6 to 3 times too large."}, "notes": ["The gradients are for atoms at rest. Vzz is the tensor's principal value of largest size. A coupling is the size of eQVzz/h, for the isotope's tabulated quadrupole moment Q (Stone, IAEA, INDC(NDS)-0833, 2021). A site's number counts its element's sites in the structure's order.", "Spin–orbit coupling is left out, which can move the gradients at and beside In and Sn. In our tests it moved some heavy elements' by next to nothing, and Bi's in Bi₂Se₃ by over half.", "The gradients are those of the magnetic state, whose order, uneven filling of the orbitals or slight distortion can give a site a gradient or an asymmetry that the structure's symmetry forbids. Where it makes a site's atoms differ, the largest is given. An NQR line leaves out the hyperfine field of that order, which would split it.", "The remaining notes are on the crystal's structure and ground state.", "r²SCAN can give a metal moments that are too large, or that the real one lacks, and can choose the wrong order."], "caution": "Some of these results are doubtful; see the notes after them.", "values": {"sites": {"Ti": {"Vzz_1e21_V_per_m2": -0.95, "asymmetry": 0.92, "isotope": "49Ti", "quadrupole_coupling_size_MHz": 5.65, "highest_NQR_line_MHz": 1.1}, "Nb1": {"Vzz_1e21_V_per_m2": 5.31, "asymmetry": 0.08, "isotope": "93Nb", "quadrupole_coupling_size_MHz": 41.1, "highest_NQR_line_MHz": 6.84}, "Nb2": {"Vzz_1e21_V_per_m2": 8.58, "asymmetry": 0.05, "isotope": "93Nb", "quadrupole_coupling_size_MHz": 66.4, "highest_NQR_line_MHz": 11.1}, "Nb3": {"Vzz_1e21_V_per_m2": 4.42, "asymmetry": 0.08, "isotope": "93Nb", "quadrupole_coupling_size_MHz": 34.2, "highest_NQR_line_MHz": 5.69}, "Nb4": {"Vzz_1e21_V_per_m2": 7.19, "asymmetry": 0.05, "isotope": "93Nb", "quadrupole_coupling_size_MHz": 55.6, "highest_NQR_line_MHz": 9.26}, "In": {"Vzz_1e21_V_per_m2": 1.56, "asymmetry": 0.92, "Vzz_axis": "along b", "isotope": "115In", "quadrupole_coupling_size_MHz": 29.2, "highest_NQR_line_MHz": 4.51}, "Sn1": {"Vzz_1e21_V_per_m2": 1.47, "asymmetry": 0.77}, "Sn2": {"Vzz_1e21_V_per_m2": -0.85, "asymmetry": 0.78}}}, "structure": {"cell": {"a": 5.331, "b": 5.268, "c": 10.572}, "sites": [["Ti", "2i", 0.2489, 0, 0], ["Nb", "2j", 0.2448, 0, 0.5], ["Nb", "2r", 0, 0.5, 0.1216], ["Nb", "2r", 0, 0.5, 0.3737], ["Nb", "4v", 0.5, 0.2475, 0.2497], ["In", "1f", 0.5, 0.5, 0], ["Sn", "1h", 0.5, 0.5, 0.5], ["Sn", "2q", 0, 0, 0.2482]], "relaxed_in": "r²SCAN", "starting_structure": "a calculated one, made by putting other elements into a structure from the Materials Project or the Crystallography Open Database and relaxing it with the learned potential PET-OMat"}, "ground_state": {"method": "r²SCAN", "program": "dft", "energy_above_hull_meV_per_atom": 27, "magnetic_order": "antiferromagnetic"}, "notes_on_the_results": {"notes": ["At In, a coarser mesh of k-points changes the gradient by 6%.", "By Löwdin's projections, In's p orbital along the axis of Vzz holds 0.93 electrons, and the two across it 0.90 each on average. These counts move charge from anions to cations, so they compare only between sites with like neighbours, and to about 0.03 electron. In our tests an imbalance of under 0.2 electron followed the gradient poorly.", "At Ti, Nb1, Nb2, Nb3, Nb4, Sn1 and Sn2, a coarser mesh of k-points may change the gradient by up to a quarter, or by 0.04 × 10²¹ V/m² where it is small.", "Where the asymmetry is near 1, Vzz's sign and axis say little."]}, "run_times": {"this_property": ["r²SCAN single point with electric field gradients, 2 runs (32 atoms, spin-polarised): 84 s (90 k-points) and 2.9 min (200 k-points) on 16 vCPUs (AMD EPYC).", "r²SCAN single point (32 atoms, 160 k-points, spin-polarised): 2.6 min on 16 vCPUs (AMD EPYC).", "Together these used 1.8 vCPU-hours."]}}